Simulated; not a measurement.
{"formula": "LaCrF6", "space_group": "R-3m", "property": "magnetic ground state among collinear orders", "method": {"name": "r²SCAN+U (U = 1 eV on Cr)", "program": "dft", "known_error": "On oxides and halides with a U in our tests, it told rightly whether a magnet has a net moment or is an antiferromagnet in 158 of 184, missed measured ordered moments by 0.3 μB on average, and gave an order to 10 of 11 that really have none. Its competing phases and elements may have used any of our builds. Put on one zero, their energies agreed within 0.13 meV per atom in nine of ten, but about one magnetic run in fifty ended in another state."}, "notes": ["The moments are spins alone, and a site's is that within a sphere whose radius is about 0.4 of its atom's shortest bond.", "In our tests on five chlorides and bromides, the gap in r²SCAN with a U was up to 1.5 eV too narrow. We have tested no fluoride, whose gap may be several eV too narrow."], "caution": "Some of these results are doubtful; see the notes after them.", "structure": {"cell": {"a": 7.005, "c": 6.872}, "sites": [["La", "3a", 0, 0, 0], ["Cr", "3b", 0, 0, 0.5], ["F", "18h", 0.1211, 0.8789, 0.6745]], "relaxed_in": "r²SCAN+U (U = 1 eV on Cr)", "starting_structure": "a calculated one from the Alexandria database"}, "values": {"magnetic_order": "ferromagnetic", "kind_of_order_is_decided_in_this_method": false, "net_moment_μB_per_formula_unit": 3.0, "magnetisation_T": 0.36, "site_moments_μB": {"Cr": 2.39}, "list_of_orders": [{"order": "parallel spins", "energy_meV_per_magnetic_atom": 0}, {"order": "spins opposed in half of the Cr–Cr pairs at 4.65 Å", "energy_meV_per_magnetic_atom": 0.0}, {"order": "spins opposed in 1/3 of the Cr–Cr pairs at 4.65 Å", "energy_meV_per_magnetic_atom": 0.0}, {"order": "spins opposed in 2/3 of the Cr–Cr pairs at 4.65 Å", "energy_meV_per_magnetic_atom": 0.1}, {"order": "spins opposed in all of the Cr–Cr pairs at 4.65 Å", "energy_meV_per_magnetic_atom": 0.2}]}, "ground_state": {"method": "r²SCAN+U", "program": "dft", "energy_above_hull_meV_per_atom": 53}, "notes_on_the_results": {"notes": ["By their coarse meshes of k-points, the list's energies can be several meV off.", "The lowest orders that were compared lie within 1 meV per magnetic atom of each other, so in this method the crystal would order only below about 10 K, if at all, unless other pairs of spins couple more strongly.", "The crystal's relaxation moved far from the starting structure.", "The crystal's relaxation began in space group C2/m with 8 atoms in the primitive cell, and ended within 0.03 Å of the higher symmetry of space group R-3m.", "The magnetic order is undecided, since the lowest states are too close to rank with confidence. One of them has opposed spins and no net moment, and the values are for another.", "This is the lowest state found from ten collinear starts. The list's distances and energies, per Cr, are from rougher runs with fewer k-points, on the structure relaxed from parallel spins. With the two compared states relaxed and with the full k-points, the best other state (spins opposed in 1/3 of the pairs at 4.65 Å) lies within 0.1 meV per Cr of it. In the rougher runs, an opposed order at +0.2 meV per Cr has a gap in r²SCAN+U that is 0.08 eV wider than parallel spins'. The list leaves out the state without moments, which lies at +3546."]}}